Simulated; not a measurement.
{"formula": "CaYAuZn", "space_group": "P4mm", "property": "relaxed structure and formation energy", "method": {"name": "r²SCAN", "program": "our DFT code", "known_error": "On alloys and other crystals with few anions or none in our tests, it missed measured formation enthalpies by 0.05 eV per atom and volumes by 1.5% on average. Its competing phases and elements may have used any of our builds. Put on one zero, their energies agreed within 0.13 meV per atom in nine of ten, but about one magnetic run in fifty ended in another state."}, "notes": ["A learned potential took the relaxation's first steps, and DFT finished it. No distortion of lower symmetry was looked for, except any that an order of spins or orbitals brings, so the crystal may be unstable against one.", "The values with spin–orbit coupling rest on a further run, with no atom moved. All the others leave it out. In our tests on six compounds, our DFT code and VASP differed by 0.01 eV per atom on average in the coupling's effect on the formation energy.", "The hull is built from a list of measured and predicted phases of these elements, in the same method. Most of those were relaxed by a learned potential and then loosely by DFT, which in a few left the potential's cell as it was.", "In our tests the cohesive energies of 22 transition metals missed by 0.4 eV per atom on average, and a compound carries its elements' errors in proportion.", "The states at the Fermi level are averaged over about 0.1 eV.", "Our list of phases has no other structure of this formula, so none was compared."], "structure": {"cell": {"a": 3.608, "c": 7.204}, "sites": [["Ca", "1a", 0, 0, 0], ["Y", "1a", 0, 0, 0.4948], ["Au", "1b", 0.5, 0.5, 0.2706], ["Zn", "1b", 0.5, 0.5, 0.7296]], "relaxed_in": "r²SCAN", "before_relaxation": {"source": "a calculated one from the Alexandria database", "space_group": "P4mm", "cell": {"a": 3.645, "c": 7.188}, "sites": [["Ca", "1a", 0, 0, 0], ["Y", "1a", 0, 0, 0.4981], ["Au", "1b", 0.5, 0.5, 0.2692], ["Zn", "1b", 0.5, 0.5, 0.7326]]}}, "values": {"formation_energy_eV_per_atom": -0.602, "energy_above_hull_meV_per_atom": 50, "cohesive_energy_eV_per_atom": 3.38, "band_gap_eV": 0.0, "states_at_fermi_level_per_eV_per_atom": 0.57, "unenhanced_sommerfeld_coefficient_mJ_per_K2_per_mol_of_atoms": 1.34, "density_g_per_cm3": 6.93, "volume_Å3_per_atom": 23.44, "magnetic_order": "none", "formation_energy_with_spin_orbit_eV_per_atom": -0.614, "band_gap_with_spin_orbit_eV": 0.0, "states_at_fermi_level_with_spin_orbit_per_eV_per_atom": 0.56, "dimensions_of_bonding": 3, "is_polar": true, "nearest_neighbours_Å": {"Y–Au": 3.02, "Y–Zn": 3.06, "Ca–Zn": 3.21}, "neighbours": {"Ca": "4 Zn at 3.21 Å, 4 Au at 3.21 Å, 2 Y at 3.56 and 3.64 Å and 4 Ca at 3.61 Å", "Y": "4 Au at 3.02 Å, 4 Zn at 3.06 Å, 2 Ca at 3.56 and 3.64 Å and 4 Y at 3.61 Å", "Au": "4 Y at 3.02 Å, 4 Ca at 3.21 Å, 1 Zn at 3.31 Å and 4 Au at 3.61 Å", "Zn": "4 Y at 3.06 Å, 4 Ca at 3.21 Å and 1 Au at 3.31 Å"}, "shortest_distances_of_other_pairs_Å": {"Zn–Zn": 3.61}, "lowest_mixture_of_other_formulas": [{"formula": "YZn2", "space_group": "Imma", "share_of_atoms": 0.375, "formation_energy_eV_per_atom": -0.453, "structure_is_by_analogy": true}, {"formula": "YAu", "space_group": "Cmcm", "share_of_atoms": 0.25, "formation_energy_eV_per_atom": -0.957, "structure_is_from": "the Materials Project"}, {"formula": "Ca5Au3", "space_group": "I4/mcm", "share_of_atoms": 0.2, "formation_energy_eV_per_atom": -0.71, "structure_is_from": "the Materials Project"}, {"formula": "Ca5Au2", "space_group": "C2/c", "share_of_atoms": 0.175, "formation_energy_eV_per_atom": -0.573, "structure_is_from": "the Materials Project"}], "energy_above_that_mixture_meV_per_atom": 50}, "notes_on_the_results": {"notes": ["The formation energy is relative to fcc Ca, hcp Y (ferromagnetic in r²SCAN, unlike the real metal; the moments lower that metal by about 40 meV per Y atom), fcc Au and hcp Zn.", "No lower state came from starting with parallel or opposed spins."]}, "run_times": {"relaxation_and_ground_state": ["The learned potential PET-MAD, first guess at the structure, which DFT may not use (4 atoms): 12 s on 4 vCPUs (AMD EPYC).", "Our DFT code, r²SCAN single point, 12 runs: from 6 s (4 atoms, 384 k-points, light settings) to 23 s (8 atoms, 250 k-points, spin-polarised, light settings) on 4 vCPUs (AMD EPYC), summing to 2.2 min.", "Our DFT code, r²SCAN relaxation (4 atoms, 384 k-points, 5 steps): 13 s on 4 vCPUs (AMD EPYC).", "Our DFT code, r²SCAN relaxation (4 atoms, 2,250 k-points, 5 steps): 9 s on 16 vCPUs (AMD EPYC).", "Our DFT code, r²SCAN single point with band energies (4 atoms, 486 k-points, bands at 234 k-points): 16 s on 4 vCPUs (AMD EPYC).", "Our DFT code, r²SCAN single point with density of states (4 atoms, 1,600 k-points): 21 s on 4 vCPUs (AMD EPYC).", "Our DFT code, r²SCAN+SOC single point with density of states (4 atoms, 1,600 k-points): 25 s on 16 vCPUs (AMD EPYC).", "Together these used 22 vCPU-minutes."]}}